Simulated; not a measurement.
{"material": "amorphous Hf₀.₅Si₀.₅O₁.₇₁N₀.₁₉ on GaN", "family": "amorphous insulators on GaN and silicon carbide", "design": {"channel": "GaN", "host": "Hf", "guest": "Si", "share": 0.5, "nitrogen": 0.1}, "what": "one periodic stack of amorphous Hf₀.₅Si₀.₅O₁.₇₁N₀.₁₉ and GaN(0001), with two interfaces", "formula": "Ga120Hf19H18N128O73Si19", "method": "Quenched from the melt with the learned potential PET-MAD, and partly relaxed in r²SCAN with the channel's inner planes held. The barriers use this stack's line-up, HSE06 edges for the channel, and dielectric-dependent PBE0 edges for the vibrating glass. The channel is two mirrored halves, whose backs are capped with hydrogen and face each other across a gap.", "check_against_measurements": {"summary": "Barriers for holes were compared with 18 photoemission values from three groups, mostly of simple oxides on GaN. A change of insulator within one group's values was 0.63 eV off, against 1.03 eV for predicting no change, but among the metal oxides alone it was hardly better than predicting no change. Barriers for electrons failed the same check (1.6 eV off, no better than no change), and oxynitrides, the interface's own dipole and the other properties are unchecked.", "properties": {"barrier for holes": {"bar": "missed, with an error in a change of 0.63 eV, where 0.5 was allowed and predicting no change gives 1.03", "least_change_taken_as_resolved": "0.65 eV"}}, "failed": {"barrier for electrons": "an error in a change of 1.63 eV, against a bar of 0.50 and 1.60 for predicting no change"}}, "known_limit": "Against 12 measured cases on GaN and SiC, ten of this method's conduction edges were within about 0.8 eV, as often high as low. MgO's was about 3 eV too low, and that of an oxide of Al and Ti 1.5 eV too high. So a change in the barrier for electrons between insulators was no better than predicting none.", "caveats": ["By our own rule, a cell is partly crystallised if its cations' strongest Bragg peak is over half a perfect crystal's. Glassy ones have 0.15 to 0.4 of it, and some lie between.", "The hybrid's gaps of these glasses can miss those of real films by about 2 eV either way. Silica's is 9.9 eV against a measured 8.9 (Afanas'ev and Stesmans, 2000), and MgO's barriers on GaN are 2.3 eV for holes and 0.1 for electrons, against a measured 1.2 and 2.8 (Supardan and colleagues, 2019)."], "against_photoemission": "This very pair wasn't compared. In the check's HfO₂ on GaN, the barrier for holes is 0.31 eV above the median of 2 series of measurements (whose values span 1.3 eV). In the check's SiO₂ on GaN, the barrier for holes is within 0.1 eV of the median of 2 series of measurements (whose values span 1.2 eV). Nitrogen moves the valence edge, and this design may miss by another amount.", "quench_ps": 13.8, "partly_crystallised": false, "strongest_bragg_peak_of_the_cations": 0.249, "barriers_ev": {"electrons": 2.16, "holes": 1.039}, "r2scan_gap_at_one_k_point_ev": 2.047, "largest_force_left_ev_angstrom": 0.104, "structure_from_learned_potential": {"lattice_angstrom": [[9.567, 5.524, 0.0], [-9.567, 5.524, 0.0], [0.0, 0.0, 45.86]], "sites_fractional": [["Ga", 0.9963, 0.4987, 0.6145], ["Ga", 0.166, 0.836, 0.6103], ["Ga", 0.9962, 0.001, 0.6114], ["Ga", 0.1655, 0.3333, 0.611], ["Ga", 0.3309, 0.6613, 0.6113], ["Ga", 0.3317, 0.1688, 0.6117], ["Ga", 0.5018, 0.5058, 0.6125], ["Ga", 0.6607, 0.8411, 0.6119], ["Ga", 0.5024, 0.0039, 0.6099], ["Ga", 0.6643, 0.3334, 0.6135], ["Ga", 0.8342, 0.67, 0.6117], ["Ga", 0.8338, 0.1709, 0.6123], ["N", 0.1643, 0.6658, 0.5997], ["N", 0.3322, 0.0021, 0.5976], ["N", 0.1645, 0.1651, 0.5978], ["N", 0.3352, 0.4996, 0.5971], ["N", 0.4912, 0.8321, 0.5964], ["N", 0.4998, 0.3369, 0.5989], ["N", 0.6685, 0.6745, 0.5993], ["N", 0.8306, 0.0025, 0.598], ["N", 0.6673, 0.1717, 0.5973], ["N", 0.8302, 0.5009, 0.5989], ["N", 0.999, 0.8338, 0.597], ["N", 0.9998, 0.3372, 0.598], ["Ga", 0.1661, 0.6658, 0.5558], ["Ga", 0.3334, 0.0004, 0.555], ["Ga", 0.1665, 0.1664, 0.5552], ["Ga", 0.3339, 0.4998, 0.5549], ["Ga", 0.4987, 0.8329, 0.5546], ["Ga", 0.5006, 0.334, 0.5558], ["Ga", 0.6671, 0.668, 0.5557], ["Ga", 0.8328, 0.0004, 0.5554], ["Ga", 0.6674, 0.1681, 0.5551], ["Ga", 0.833, 0.4997, 0.5559], ["Ga", 0.9995, 0.8333, 0.5548], ["Ga", 0.9996, 0.334, 0.5556], ["N", 0.0, 0.5, 0.5412], ["N", 0.1667, 0.8333, 0.5412], ["N", 0.0, 0.0, 0.5412], ["N", 0.1667, 0.3333, 0.5412], ["N", 0.3333, 0.6667, 0.5412], ["N", 0.3333, 0.1667, 0.5412], ["N", 0.5, 0.5, 0.5412], ["N", 0.6667, 0.8333, 0.5412], ["N", 0.5, 0.0, 0.5412], ["N", 0.6667, 0.3333, 0.5412], ["N", 0.8333, 0.6667, 0.5412], ["N", 0.8333, 0.1667, 0.5412], ["Ga", 0.0, 0.5, 0.4985], ["Ga", 0.1667, 0.8333, 0.4985], ["Ga", 0.0, 0.0, 0.4985], ["Ga", 0.1667, 0.3333, 0.4985], ["Ga", 0.3333, 0.6667, 0.4985], ["Ga", 0.3333, 0.1667, 0.4985], ["Ga", 0.5, 0.5, 0.4985], ["Ga", 0.6667, 0.8333, 0.4985], ["Ga", 0.5, 0.0, 0.4985], ["Ga", 0.6667, 0.3333, 0.4985], ["Ga", 0.8333, 0.6667, 0.4985], ["Ga", 0.8333, 0.1667, 0.4985], ["N", 0.1667, 0.6667, 0.4846], ["N", 0.3333, 1.0, 0.4846], ["N", 0.1667, 0.1667, 0.4846], ["N", 0.3333, 0.5, 0.4846], ["N", 0.5, 0.8333, 0.4846], ["N", 0.5, 0.3333, 0.4846], ["N", 0.6667, 0.6667, 0.4846], ["N", 0.8333, 1.0, 0.4846], ["N", 0.6667, 0.1667, 0.4846], ["N", 0.8333, 0.5, 0.4846], ["N", 0.0, 0.8333, 0.4846], ["N", 1.0, 0.3333, 0.4846], ["Ga", 0.1667, 0.6667, 0.4419], ["Ga", 0.3333, 1.0, 0.4419], ["Ga", 0.1667, 0.1667, 0.4419], ["Ga", 0.3333, 0.5, 0.4419], ["Ga", 0.5, 0.8333, 0.4419], ["Ga", 0.5, 0.3333, 0.4419], ["Ga", 0.6667, 0.6667, 0.4419], ["Ga", 0.8333, 1.0, 0.4419], ["Ga", 0.6667, 0.1667, 0.4419], ["Ga", 0.8333, 0.5, 0.4419], ["Ga", 0.0, 0.8333, 0.4419], ["Ga", 1.0, 0.3333, 0.4419], ["N", 0.0, 0.5, 0.428], ["N", 0.1667, 0.8333, 0.428], ["N", 0.0, 0.0, 0.428], ["N", 0.1667, 0.3333, 0.428], ["N", 0.3333, 0.6667, 0.428], ["N", 0.3333, 0.1667, 0.428], ["N", 0.5, 0.5, 0.428], ["N", 0.6667, 0.8333, 0.428], ["N", 0.5, 0.0, 0.428], ["N", 0.6667, 0.3333, 0.428], ["N", 0.8333, 0.6667, 0.428], ["N", 0.8333, 0.1667, 0.428], ["Ga", 0.0, 0.5, 0.3853], ["Ga", 0.1667, 0.8333, 0.3853], ["Ga", 0.0, 0.0, 0.3853], ["Ga", 0.1667, 0.3333, 0.3853], ["Ga", 0.3333, 0.6667, 0.3853], ["Ga", 0.3333, 0.1667, 0.3853], ["Ga", 0.5, 0.5, 0.3853], ["Ga", 0.6667, 0.8333, 0.3853], ["Ga", 0.5, 0.0, 0.3853], ["Ga", 0.6667, 0.3333, 0.3853], ["Ga", 0.8333, 0.6667, 0.3853], ["Ga", 0.8333, 0.1667, 0.3853], ["N", 0.1667, 0.6667, 0.3713], ["N", 0.3333, 1.0, 0.3713], ["N", 0.1667, 0.1667, 0.3713], ["N", 0.3333, 0.5, 0.3713], ["N", 0.5, 0.8333, 0.3713], ["N", 0.5, 0.3333, 0.3713], ["N", 0.6667, 0.6667, 0.3713], ["N", 0.8333, 1.0, 0.3713], ["N", 0.6667, 0.1667, 0.3713], ["N", 0.8333, 0.5, 0.3713], ["N", 0.0, 0.8333, 0.3713], ["N", 1.0, 0.3333, 0.3713], ["H", 0.3333, 1.0, 0.3491], ["H", 0.1667, 0.1667, 0.3491], ["H", 0.3333, 0.5, 0.3491], ["H", 0.5, 0.8333, 0.3491], ["H", 0.6667, 0.6667, 0.3491], ["H", 0.6667, 0.1667, 0.3491], ["H", 0.8333, 0.5, 0.3491], ["H", 0.0, 0.8333, 0.3491], ["H", 1.0, 0.3333, 0.3491], ["Ga", 0.0006, 0.4979, 0.9997], ["Ga", 0.1655, 0.8273, 0.9996], ["Ga", 0.9984, 0.9971, 0.0004], ["Ga", 0.1677, 0.3331, 0.0026], ["Ga", 0.3333, 0.6623, 0.0017], ["Ga", 0.3362, 0.1672, 0.9993], ["Ga", 0.498, 0.4947, 0.0006], ["Ga", 0.6659, 0.8349, 0.0003], ["Ga", 0.4994, 0.9987, 0.0], ["Ga", 0.6665, 0.3358, 0.9998], ["Ga", 0.8294, 0.6629, 0.0019], ["Ga", 0.839, 0.1686, 0.0013], ["N", 0.1671, 0.6639, 0.0144], ["N", 0.3316, 0.9963, 0.0131], ["N", 0.1669, 0.1641, 0.0135], ["N", 0.3333, 0.4975, 0.0159], ["N", 0.499, 0.8325, 0.0141], ["N", 0.4995, 0.3302, 0.0152], ["N", 0.664, 0.6667, 0.014], ["N", 0.8335, 0.9995, 0.0149], ["N", 0.6676, 0.1666, 0.0126], ["N", 0.8343, 0.4992, 0.0147], ["N", 0.0007, 0.8309, 0.0136], ["N", 0.0017, 0.3341, 0.0148], ["Ga", 0.1665, 0.6662, 0.0567], ["Ga", 0.333, 0.9995, 0.0561], ["Ga", 0.1672, 0.1661, 0.0565], ["Ga", 0.3338, 0.4999, 0.0575], ["Ga", 0.5001, 0.8333, 0.0567], ["Ga", 0.4999, 0.3328, 0.0568], ["Ga", 0.666, 0.6666, 0.0567], ["Ga", 0.8334, 0.9998, 0.057], ["Ga", 0.6666, 0.167, 0.0561], ["Ga", 0.8335, 0.4996, 0.0568], ["Ga", 0.0006, 0.8332, 0.0565], ["Ga", 0.0003, 0.334, 0.0571], ["N", 0.0, 0.5, 0.0706], ["N", 0.1667, 0.8333, 0.0706], ["N", 0.0, 0.0, 0.0706], ["N", 0.1667, 0.3333, 0.0706], ["N", 0.3333, 0.6667, 0.0706], ["N", 0.3333, 0.1667, 0.0706], ["N", 0.5, 0.5, 0.0706], ["N", 0.6667, 0.8333, 0.0706], ["N", 0.5, 0.0, 0.0706], ["N", 0.6667, 0.3333, 0.0706], ["N", 0.8333, 0.6667, 0.0706], ["N", 0.8333, 0.1667, 0.0706], ["Ga", 0.0, 0.5, 0.1133], ["Ga", 0.1667, 0.8333, 0.1133], ["Ga", 0.0, 0.0, 0.1133], ["Ga", 0.1667, 0.3333, 0.1133], ["Ga", 0.3333, 0.6667, 0.1133], ["Ga", 0.3333, 0.1667, 0.1133], ["Ga", 0.5, 0.5, 0.1133], ["Ga", 0.6667, 0.8333, 0.1133], ["Ga", 0.5, 0.0, 0.1133], ["Ga", 0.6667, 0.3333, 0.1133], ["Ga", 0.8333, 0.6667, 0.1133], ["Ga", 0.8333, 0.1667, 0.1133], ["N", 0.1667, 0.6667, 0.1272], ["N", 0.3333, 1.0, 0.1272], ["N", 0.1667, 0.1667, 0.1272], ["N", 0.3333, 0.5, 0.1272], ["N", 0.5, 0.8333, 0.1272], ["N", 0.5, 0.3333, 0.1272], ["N", 0.6667, 0.6667, 0.1272], ["N", 0.8333, 1.0, 0.1272], ["N", 0.6667, 0.1667, 0.1272], ["N", 0.8333, 0.5, 0.1272], ["N", 0.0, 0.8333, 0.1272], ["N", 1.0, 0.3333, 0.1272], ["Ga", 0.1667, 0.6667, 0.1699], ["Ga", 0.3333, 1.0, 0.1699], ["Ga", 0.1667, 0.1667, 0.1699], ["Ga", 0.3333, 0.5, 0.1699], ["Ga", 0.5, 0.8333, 0.1699], ["Ga", 0.5, 0.3333, 0.1699], ["Ga", 0.6667, 0.6667, 0.1699], ["Ga", 0.8333, 1.0, 0.1699], ["Ga", 0.6667, 0.1667, 0.1699], ["Ga", 0.8333, 0.5, 0.1699], ["Ga", 0.0, 0.8333, 0.1699], ["Ga", 1.0, 0.3333, 0.1699], ["N", 0.0, 0.5, 0.1839], ["N", 0.1667, 0.8333, 0.1839], ["N", 0.0, 0.0, 0.1839], ["N", 0.1667, 0.3333, 0.1839], ["N", 0.3333, 0.6667, 0.1839], ["N", 0.3333, 0.1667, 0.1839], ["N", 0.5, 0.5, 0.1839], ["N", 0.6667, 0.8333, 0.1839], ["N", 0.5, 0.0, 0.1839], ["N", 0.6667, 0.3333, 0.1839], ["N", 0.8333, 0.6667, 0.1839], ["N", 0.8333, 0.1667, 0.1839], ["Ga", 0.0, 0.5, 0.2265], ["Ga", 0.1667, 0.8333, 0.2265], ["Ga", 0.0, 0.0, 0.2265], ["Ga", 0.1667, 0.3333, 0.2265], ["Ga", 0.3333, 0.6667, 0.2265], ["Ga", 0.3333, 0.1667, 0.2265], ["Ga", 0.5, 0.5, 0.2265], ["Ga", 0.6667, 0.8333, 0.2265], ["Ga", 0.5, 0.0, 0.2265], ["Ga", 0.6667, 0.3333, 0.2265], ["Ga", 0.8333, 0.6667, 0.2265], ["Ga", 0.8333, 0.1667, 0.2265], ["N", 0.1667, 0.6667, 0.2405], ["N", 0.3333, 1.0, 0.2405], ["N", 0.1667, 0.1667, 0.2405], ["N", 0.3333, 0.5, 0.2405], ["N", 0.5, 0.8333, 0.2405], ["N", 0.5, 0.3333, 0.2405], ["N", 0.6667, 0.6667, 0.2405], ["N", 0.8333, 1.0, 0.2405], ["N", 0.6667, 0.1667, 0.2405], ["N", 0.8333, 0.5, 0.2405], ["N", 0.0, 0.8333, 0.2405], ["N", 1.0, 0.3333, 0.2405], ["H", 0.3333, 1.0, 0.2627], ["H", 0.1667, 0.1667, 0.2627], ["H", 0.3333, 0.5, 0.2627], ["H", 0.5, 0.8333, 0.2627], ["H", 0.6667, 0.6667, 0.2627], ["H", 0.6667, 0.1667, 0.2627], ["H", 0.8333, 0.5, 0.2627], ["H", 0.0, 0.8333, 0.2627], ["H", 1.0, 0.3333, 0.2627], ["N", 0.3814, 0.8354, 0.6876], ["Si", 0.0051, 0.8479, 0.6635], ["O", 0.5157, 0.158, 0.6971], ["O", 0.2744, 0.1507, 0.8534], ["O", 0.2025, 0.8214, 0.7289], ["O", 0.3135, 0.5573, 0.8615], ["O", 0.2091, 0.2617, 0.805], ["O", 0.6637, 0.3464, 0.6554], ["N", 0.2017, 0.5774, 0.7172], ["O", 0.508, 0.04, 0.6497], ["O", 0.3202, 0.1941, 0.712], ["O", 0.5496, 0.9006, 0.9045], ["O", 0.9515, 0.0844, 0.7816], ["Hf", 0.1512, 0.5114, 0.89], ["O", 0.1057, 0.8906, 0.8614], ["Si", 0.6171, 0.8481, 0.8346], ["O", 0.7187, 0.8601, 0.8091], ["O", 0.6072, 0.8656, 0.6487], ["Si", 0.5934, 0.8426, 0.7246], ["O", 0.16, 0.5572, 0.8214], ["O", 0.8635, 0.1762, 0.9607], ["Si", 0.3306, 0.4908, 0.9498], ["O", 0.6841, 0.3892, 0.8555], ["O", 0.1784, 0.3504, 0.961], ["Si", 0.5525, 0.5753, 0.687], ["Si", 0.9923, 0.4381, 0.827], ["Hf", 0.8318, 0.5011, 0.6789], ["O", 0.633, 0.658, 0.9164], ["O", 0.9803, 0.967, 0.6507], ["O", 0.9928, 0.5039, 0.9602], ["O", 0.6001, 0.7351, 0.8598], ["Hf", 0.6002, 0.4499, 0.9327], ["Hf", 0.4855, 0.6821, 0.8946], ["O", 0.9643, 0.8001, 0.7542], ["Hf", 0.475, 0.2201, 0.8526], ["O", 0.4655, 0.2808, 0.9085], ["O", 0.53, 0.1616, 0.8172], ["Si", 0.3284, 0.1873, 0.7467], ["O", 0.3952, 0.3408, 0.7645], ["Hf", 0.3508, 0.9943, 0.6761], ["N", 0.9406, 0.265, 0.8219], ["Si", 0.3256, 0.6069, 0.8263], ["O", 0.8111, 0.333, 0.7032], ["Hf", 0.9629, 0.6335, 0.9368], ["O", 0.4878, 0.3785, 0.8195], ["O", 0.1773, 0.3399, 0.6497], ["Si", 0.114, 0.0315, 0.8484], ["Hf", 0.8241, 0.8288, 0.9338], ["O", 0.5052, 0.98, 0.9586], ["Si", 0.1081, 0.1132, 0.7896], ["O", 0.0422, 0.3026, 0.901], ["Si", 0.3711, 0.3798, 0.7976], ["O", 0.8757, 0.6908, 0.6538], ["O", 0.1921, 0.1575, 0.918], ["Si", 0.8964, 0.1999, 0.7869], ["O", 0.311, 0.7042, 0.9057], ["O", 0.6534, 0.5148, 0.6983], ["O", 0.8913, 0.6364, 0.861], ["O", 0.6922, 0.8183, 0.7465], ["Hf", 0.4738, 0.3071, 0.682], ["O", 0.3358, 0.6361, 0.9616], ["O", 0.8989, 0.4907, 0.8108], ["O", 0.9516, 0.5993, 0.7174], ["Si", 0.8316, 0.4767, 0.8733], ["Hf", 0.3317, 0.8523, 0.9334], ["N", 0.6902, 0.0083, 0.8519], ["Hf", 0.8155, 0.8227, 0.7767], ["O", 0.4448, 0.7737, 0.8253], ["O", 0.3535, 0.1581, 0.9604], ["O", 0.5351, 0.5191, 0.6528], ["O", 0.7332, 0.1118, 0.7788], ["O", 0.9833, 0.9943, 0.9605], ["Hf", 0.7002, 0.0383, 0.9377], ["O", 0.7986, 0.4843, 0.9085], ["O", 0.9778, 0.5054, 0.6542], ["Si", 0.3009, 0.7508, 0.7199], ["O", 0.3124, 0.999, 0.9156], ["Hf", 0.0393, 0.1739, 0.9339], ["O", 0.3981, 0.4438, 0.6979], ["O", 0.0537, 0.3095, 0.7055], ["O", 0.8167, 0.1716, 0.6512], ["O", 0.8519, 0.0139, 0.9154], ["Si", 0.0323, 0.7671, 0.7267], ["Hf", 0.5797, 0.1553, 0.7774], ["O", 0.4852, 0.0671, 0.8724], ["O", 0.6642, 0.368, 0.9612], ["O", 0.8233, 0.6679, 0.9608], ["Hf", 0.8962, 0.1759, 0.8638], ["O", 0.0777, 0.9926, 0.8134], ["Hf", 0.0002, 0.4243, 0.7274], ["O", 0.0192, 0.8517, 0.6985], ["Si", 0.3294, 0.1478, 0.9257], ["O", 0.1582, 0.8675, 0.6519], ["O", 0.0057, 0.0787, 0.8605], ["O", 0.6694, 0.9993, 0.7106], ["Si", 0.6042, 0.0314, 0.8792], ["O", 0.7372, 0.6358, 0.7926], ["O", 0.4441, 0.8078, 0.7406], ["O", 0.6768, 0.3532, 0.7723], ["Si", 0.0114, 0.7584, 0.8813], ["O", 0.7311, 0.1568, 0.8988], ["N", 0.5506, 0.721, 0.6962], ["Si", 0.4744, 0.7723, 0.6692], ["O", 0.1708, 0.0967, 0.7597], ["O", 0.0796, 0.6646, 0.8979], ["Hf", 0.2222, 0.4454, 0.685], ["O", 0.3486, 0.6351, 0.6522], ["O", 0.6826, 0.8688, 0.9601], ["Hf", 0.6897, 0.1438, 0.6818], ["O", 0.3223, 0.491, 0.9143], ["N", 0.9555, 0.7975, 0.9113], ["O", 0.3495, 0.1703, 0.6526], ["N", 0.4671, 0.4748, 0.9606], ["O", 0.1616, 0.7907, 0.9588], ["N", 0.9559, 0.4265, 0.8649], ["Hf", 0.7083, 0.4634, 0.8075], ["O", 0.4088, 0.1051, 0.7557], ["O", 0.3748, 0.5266, 0.8039], ["O", 0.9775, 0.3342, 0.7656]]}, "structure_after_r2scan": {"lattice_angstrom": [[9.567, 5.524, 0.0], [-9.567, 5.524, 0.0], [0.0, 0.0, 45.86]], "sites_fractional": [["Ga", 0.9989, 0.5013, 0.6137], ["Ga", 0.1688, 0.8391, 0.6108], ["Ga", 0.998, 0.003, 0.6111], ["Ga", 0.1678, 0.3359, 0.6109], ["Ga", 0.3337, 0.6643, 0.6113], ["Ga", 0.334, 0.1702, 0.6117], ["Ga", 0.5031, 0.5075, 0.6124], ["Ga", 0.663, 0.8435, 0.612], ["Ga", 0.5031, 0.0065, 0.6111], ["Ga", 0.6665, 0.3363, 0.6127], ["Ga", 0.8369, 0.6721, 0.6115], ["Ga", 0.8353, 0.1729, 0.6118], ["N", 0.1672, 0.6692, 0.5995], ["N", 0.3342, 0.0041, 0.5976], ["N", 0.1666, 0.1672, 0.5979], ["N", 0.3374, 0.5025, 0.5969], ["N", 0.494, 0.8356, 0.5967], ["N", 0.5012, 0.339, 0.5986], ["N", 0.6705, 0.6764, 0.5993], ["N", 0.8325, 0.0042, 0.5978], ["N", 0.6679, 0.1729, 0.5973], ["N", 0.8326, 0.5034, 0.5984], ["N", 0.0017, 0.8361, 0.597], ["N", 0.002, 0.339, 0.5978], ["Ga", 0.1666, 0.6666, 0.5559], ["Ga", 0.3338, 0.0007, 0.5552], ["Ga", 0.1668, 0.1667, 0.5553], ["Ga", 0.3342, 0.5002, 0.555], ["Ga", 0.4989, 0.8336, 0.5549], ["Ga", 0.5005, 0.3343, 0.5557], ["Ga", 0.6672, 0.6682, 0.5559], ["Ga", 0.833, 0.0006, 0.5554], ["Ga", 0.667, 0.1678, 0.5552], ["Ga", 0.8332, 0.5, 0.5557], ["Ga", 0.0001, 0.8336, 0.5549], ["Ga", 0.0001, 0.3342, 0.5555], ["N", 0.0, 0.5, 0.5412], ["N", 0.1667, 0.8333, 0.5412], ["N", 0.0, 0.0, 0.5412], ["N", 0.1667, 0.3333, 0.5412], ["N", 0.3333, 0.6667, 0.5412], ["N", 0.3333, 0.1667, 0.5412], ["N", 0.5, 0.5, 0.5412], ["N", 0.6667, 0.8333, 0.5412], ["N", 0.5, 0.0, 0.5412], ["N", 0.6667, 0.3333, 0.5412], ["N", 0.8333, 0.6667, 0.5412], ["N", 0.8333, 0.1667, 0.5412], ["Ga", 0.0, 0.5, 0.4985], ["Ga", 0.1667, 0.8333, 0.4985], ["Ga", 0.0, 0.0, 0.4985], ["Ga", 0.1667, 0.3333, 0.4985], ["Ga", 0.3333, 0.6667, 0.4985], ["Ga", 0.3333, 0.1667, 0.4985], ["Ga", 0.5, 0.5, 0.4985], ["Ga", 0.6667, 0.8333, 0.4985], ["Ga", 0.5, 0.0, 0.4985], ["Ga", 0.6667, 0.3333, 0.4985], ["Ga", 0.8333, 0.6667, 0.4985], ["Ga", 0.8333, 0.1667, 0.4985], ["N", 0.1667, 0.6667, 0.4846], ["N", 0.3333, 1.0, 0.4846], ["N", 0.1667, 0.1667, 0.4846], ["N", 0.3333, 0.5, 0.4846], ["N", 0.5, 0.8333, 0.4846], ["N", 0.5, 0.3333, 0.4846], ["N", 0.6667, 0.6667, 0.4846], ["N", 0.8333, 1.0, 0.4846], ["N", 0.6667, 0.1667, 0.4846], ["N", 0.8333, 0.5, 0.4846], ["N", 0.0, 0.8333, 0.4846], ["N", 1.0, 0.3333, 0.4846], ["Ga", 0.1667, 0.6667, 0.4419], ["Ga", 0.3333, 1.0, 0.4419], ["Ga", 0.1667, 0.1667, 0.4419], ["Ga", 0.3333, 0.5, 0.4419], ["Ga", 0.5, 0.8333, 0.4419], ["Ga", 0.5, 0.3333, 0.4419], ["Ga", 0.6667, 0.6667, 0.4419], ["Ga", 0.8333, 1.0, 0.4419], ["Ga", 0.6667, 0.1667, 0.4419], ["Ga", 0.8333, 0.5, 0.4419], ["Ga", 0.0, 0.8333, 0.4419], ["Ga", 1.0, 0.3333, 0.4419], ["N", 0.0, 0.5, 0.428], ["N", 0.1667, 0.8333, 0.428], ["N", 0.0, 0.0, 0.428], ["N", 0.1667, 0.3333, 0.428], ["N", 0.3333, 0.6667, 0.428], ["N", 0.3333, 0.1667, 0.428], ["N", 0.5, 0.5, 0.428], ["N", 0.6667, 0.8333, 0.428], ["N", 0.5, 0.0, 0.428], ["N", 0.6667, 0.3333, 0.428], ["N", 0.8333, 0.6667, 0.428], ["N", 0.8333, 0.1667, 0.428], ["Ga", 0.0, 0.5, 0.3853], ["Ga", 0.1667, 0.8333, 0.3853], ["Ga", 0.0, 0.0, 0.3853], ["Ga", 0.1667, 0.3333, 0.3853], ["Ga", 0.3333, 0.6667, 0.3853], ["Ga", 0.3333, 0.1667, 0.3853], ["Ga", 0.5, 0.5, 0.3853], ["Ga", 0.6667, 0.8333, 0.3853], ["Ga", 0.5, 0.0, 0.3853], ["Ga", 0.6667, 0.3333, 0.3853], ["Ga", 0.8333, 0.6667, 0.3853], ["Ga", 0.8333, 0.1667, 0.3853], ["N", 0.1667, 0.6667, 0.3713], ["N", 0.3333, 1.0, 0.3713], ["N", 0.1667, 0.1667, 0.3713], ["N", 0.3333, 0.5, 0.3713], ["N", 0.5, 0.8333, 0.3713], ["N", 0.5, 0.3333, 0.3713], ["N", 0.6667, 0.6667, 0.3713], ["N", 0.8333, 1.0, 0.3713], ["N", 0.6667, 0.1667, 0.3713], ["N", 0.8333, 0.5, 0.3713], ["N", 0.0, 0.8333, 0.3713], ["N", 1.0, 0.3333, 0.3713], ["H", 0.3333, 1.0, 0.3491], ["H", 0.1667, 0.1667, 0.3491], ["H", 0.3333, 0.5, 0.3491], ["H", 0.5, 0.8333, 0.3491], ["H", 0.6667, 0.6667, 0.3491], ["H", 0.6667, 0.1667, 0.3491], ["H", 0.8333, 0.5, 0.3491], ["H", 0.0, 0.8333, 0.3491], ["H", 1.0, 0.3333, 0.3491], ["Ga", 0.0001, 0.4956, 0.9995], ["Ga", 0.1648, 0.8244, 0.9988], ["Ga", 0.9983, 0.9947, 1.0], ["Ga", 0.1669, 0.3308, 0.0022], ["Ga", 0.3329, 0.6598, 0.0012], ["Ga", 0.3355, 0.1643, 0.9991], ["Ga", 0.4974, 0.492, 0.0], ["Ga", 0.666, 0.8325, 0.9998], ["Ga", 0.4989, 0.996, 0.9993], ["Ga", 0.6664, 0.3342, 0.9994], ["Ga", 0.8302, 0.6609, 0.0015], ["Ga", 0.8386, 0.1662, 0.0007], ["N", 0.1671, 0.6618, 0.0141], ["N", 0.3312, 0.9933, 0.0128], ["N", 0.1668, 0.1623, 0.0133], ["N", 0.3329, 0.4954, 0.0155], ["N", 0.4988, 0.8301, 0.0137], ["N", 0.4992, 0.3278, 0.0149], ["N", 0.6644, 0.6644, 0.0136], ["N", 0.8334, 0.9974, 0.0146], ["N", 0.6672, 0.1644, 0.0122], ["N", 0.8344, 0.4973, 0.0145], ["N", 0.001, 0.8289, 0.0133], ["N", 0.0012, 0.3317, 0.0146], ["Ga", 0.1665, 0.6661, 0.0565], ["Ga", 0.3329, 0.9989, 0.0559], ["Ga", 0.1671, 0.166, 0.0563], ["Ga", 0.3337, 0.4997, 0.0573], ["Ga", 0.5, 0.8331, 0.0565], ["Ga", 0.4998, 0.3327, 0.0567], ["Ga", 0.666, 0.6664, 0.0564], ["Ga", 0.8333, 0.9996, 0.0567], ["Ga", 0.6665, 0.1667, 0.0559], ["Ga", 0.8335, 0.4994, 0.0567], ["Ga", 0.0007, 0.833, 0.0563], ["Ga", 0.0002, 0.3337, 0.057], ["N", 0.0, 0.5, 0.0706], ["N", 0.1667, 0.8333, 0.0706], ["N", 0.0, 0.0, 0.0706], ["N", 0.1667, 0.3333, 0.0706], ["N", 0.3333, 0.6667, 0.0706], ["N", 0.3333, 0.1667, 0.0706], ["N", 0.5, 0.5, 0.0706], ["N", 0.6667, 0.8333, 0.0706], ["N", 0.5, 0.0, 0.0706], ["N", 0.6667, 0.3333, 0.0706], ["N", 0.8333, 0.6667, 0.0706], ["N", 0.8333, 0.1667, 0.0706], ["Ga", 0.0, 0.5, 0.1133], ["Ga", 0.1667, 0.8333, 0.1133], ["Ga", 0.0, 0.0, 0.1133], ["Ga", 0.1667, 0.3333, 0.1133], ["Ga", 0.3333, 0.6667, 0.1133], ["Ga", 0.3333, 0.1667, 0.1133], ["Ga", 0.5, 0.5, 0.1133], ["Ga", 0.6667, 0.8333, 0.1133], ["Ga", 0.5, 0.0, 0.1133], ["Ga", 0.6667, 0.3333, 0.1133], ["Ga", 0.8333, 0.6667, 0.1133], ["Ga", 0.8333, 0.1667, 0.1133], ["N", 0.1667, 0.6667, 0.1272], ["N", 0.3333, 1.0, 0.1272], ["N", 0.1667, 0.1667, 0.1272], ["N", 0.3333, 0.5, 0.1272], ["N", 0.5, 0.8333, 0.1272], ["N", 0.5, 0.3333, 0.1272], ["N", 0.6667, 0.6667, 0.1272], ["N", 0.8333, 1.0, 0.1272], ["N", 0.6667, 0.1667, 0.1272], ["N", 0.8333, 0.5, 0.1272], ["N", 0.0, 0.8333, 0.1272], ["N", 1.0, 0.3333, 0.1272], ["Ga", 0.1667, 0.6667, 0.1699], ["Ga", 0.3333, 1.0, 0.1699], ["Ga", 0.1667, 0.1667, 0.1699], ["Ga", 0.3333, 0.5, 0.1699], ["Ga", 0.5, 0.8333, 0.1699], ["Ga", 0.5, 0.3333, 0.1699], ["Ga", 0.6667, 0.6667, 0.1699], ["Ga", 0.8333, 1.0, 0.1699], ["Ga", 0.6667, 0.1667, 0.1699], ["Ga", 0.8333, 0.5, 0.1699], ["Ga", 0.0, 0.8333, 0.1699], ["Ga", 1.0, 0.3333, 0.1699], ["N", 0.0, 0.5, 0.1839], ["N", 0.1667, 0.8333, 0.1839], ["N", 0.0, 0.0, 0.1839], ["N", 0.1667, 0.3333, 0.1839], ["N", 0.3333, 0.6667, 0.1839], ["N", 0.3333, 0.1667, 0.1839], ["N", 0.5, 0.5, 0.1839], ["N", 0.6667, 0.8333, 0.1839], ["N", 0.5, 0.0, 0.1839], ["N", 0.6667, 0.3333, 0.1839], ["N", 0.8333, 0.6667, 0.1839], ["N", 0.8333, 0.1667, 0.1839], ["Ga", 0.0, 0.5, 0.2265], ["Ga", 0.1667, 0.8333, 0.2265], ["Ga", 0.0, 0.0, 0.2265], ["Ga", 0.1667, 0.3333, 0.2265], ["Ga", 0.3333, 0.6667, 0.2265], ["Ga", 0.3333, 0.1667, 0.2265], ["Ga", 0.5, 0.5, 0.2265], ["Ga", 0.6667, 0.8333, 0.2265], ["Ga", 0.5, 0.0, 0.2265], ["Ga", 0.6667, 0.3333, 0.2265], ["Ga", 0.8333, 0.6667, 0.2265], ["Ga", 0.8333, 0.1667, 0.2265], ["N", 0.1667, 0.6667, 0.2405], ["N", 0.3333, 1.0, 0.2405], ["N", 0.1667, 0.1667, 0.2405], ["N", 0.3333, 0.5, 0.2405], ["N", 0.5, 0.8333, 0.2405], ["N", 0.5, 0.3333, 0.2405], ["N", 0.6667, 0.6667, 0.2405], ["N", 0.8333, 1.0, 0.2405], ["N", 0.6667, 0.1667, 0.2405], ["N", 0.8333, 0.5, 0.2405], ["N", 0.0, 0.8333, 0.2405], ["N", 1.0, 0.3333, 0.2405], ["H", 0.3333, 1.0, 0.2627], ["H", 0.1667, 0.1667, 0.2627], ["H", 0.3333, 0.5, 0.2627], ["H", 0.5, 0.8333, 0.2627], ["H", 0.6667, 0.6667, 0.2627], ["H", 0.6667, 0.1667, 0.2627], ["H", 0.8333, 0.5, 0.2627], ["H", 0.0, 0.8333, 0.2627], ["H", 1.0, 0.3333, 0.2627], ["N", 0.3903, 0.8435, 0.6875], ["Si", 0.0072, 0.8508, 0.6635], ["O", 0.5332, 0.17, 0.6961], ["O", 0.273, 0.137, 0.8525], ["O", 0.2093, 0.8303, 0.7254], ["O", 0.3156, 0.5493, 0.8602], ["O", 0.2152, 0.2502, 0.8026], ["O", 0.669, 0.3574, 0.6538], ["N", 0.2052, 0.5806, 0.7159], ["O", 0.5065, 0.0416, 0.6505], ["O", 0.3208, 0.1717, 0.7092], ["O", 0.5531, 0.8914, 0.9036], ["O", 0.9575, 0.0761, 0.7792], ["Hf", 0.1536, 0.5045, 0.8887], ["O", 0.0987, 0.8752, 0.8597], ["Si", 0.6216, 0.8383, 0.834], ["O", 0.7279, 0.8487, 0.8096], ["O", 0.6145, 0.8708, 0.649], ["Si", 0.5964, 0.8399, 0.7249], ["O", 0.1664, 0.5433, 0.8186], ["O", 0.8616, 0.1693, 0.9601], ["Si", 0.3284, 0.4859, 0.9493], ["O", 0.6865, 0.368, 0.8526], ["O", 0.1765, 0.3453, 0.9604], ["Si", 0.5559, 0.576, 0.687], ["Si", 0.9979, 0.4292, 0.8251], ["Hf", 0.8382, 0.5016, 0.6785], ["O", 0.6317, 0.6488, 0.9159], ["O", 0.9824, 0.9695, 0.6504], ["O", 0.9904, 0.4955, 0.96], ["O", 0.6019, 0.7264, 0.8597], ["Hf", 0.5965, 0.4425, 0.9319], ["Hf", 0.4868, 0.6754, 0.8941], ["O", 0.9722, 0.799, 0.7541], ["Hf", 0.4718, 0.2011, 0.8497], ["O", 0.462, 0.2733, 0.9089], ["O", 0.4941, 0.112, 0.8157], ["Si", 0.3338, 0.1726, 0.7446], ["O", 0.4009, 0.327, 0.762], ["Hf", 0.3498, 0.0011, 0.6796], ["N", 0.9427, 0.2546, 0.8204], ["Si", 0.3313, 0.5943, 0.8246], ["O", 0.8197, 0.3332, 0.7017], ["Hf", 0.9579, 0.6203, 0.9357], ["O", 0.4929, 0.362, 0.8173], ["O", 0.1875, 0.3482, 0.6493], ["Si", 0.1127, 0.0192, 0.8471], ["Hf", 0.8249, 0.8214, 0.9335], ["O", 0.5041, 0.9734, 0.9579], ["Si", 0.1122, 0.1011, 0.7876], ["O", 0.0434, 0.2942, 0.8996], ["Si", 0.3775, 0.3663, 0.7954], ["O", 0.8814, 0.6936, 0.653], ["O", 0.1889, 0.1474, 0.9174], ["Si", 0.8984, 0.1879, 0.7855], ["O", 0.3105, 0.6986, 0.9043], ["O", 0.6622, 0.521, 0.6972], ["O", 0.885, 0.6205, 0.8594], ["O", 0.6939, 0.8112, 0.7464], ["Hf", 0.4842, 0.3114, 0.6807], ["O", 0.3327, 0.6315, 0.9608], ["O", 0.9092, 0.4872, 0.8088], ["O", 0.9585, 0.6015, 0.7166], ["Si", 0.8302, 0.4611, 0.8718], ["Hf", 0.3296, 0.8432, 0.933], ["N", 0.6909, 0.9996, 0.8506], ["Hf", 0.8175, 0.8124, 0.7759], ["O", 0.4513, 0.7607, 0.823], ["O", 0.3509, 0.1509, 0.9602], ["O", 0.5334, 0.5209, 0.6527], ["O", 0.7339, 0.0944, 0.7786], ["O", 0.9838, 0.9883, 0.9601], ["Hf", 0.6997, 0.0314, 0.9372], ["O", 0.7953, 0.4692, 0.9068], ["O", 0.9825, 0.509, 0.6532], ["Si", 0.3063, 0.7537, 0.719], ["O", 0.3113, 0.9909, 0.9154], ["Hf", 0.0383, 0.1677, 0.9331], ["O", 0.4047, 0.439, 0.6987], ["O", 0.0633, 0.3124, 0.7051], ["O", 0.8199, 0.1751, 0.6505], ["O", 0.8526, 0.0063, 0.915], ["Si", 0.0367, 0.7687, 0.7258], ["Hf", 0.572, 0.1253, 0.7777], ["O", 0.4886, 0.0598, 0.8727], ["O", 0.6654, 0.367, 0.9607], ["O", 0.8277, 0.665, 0.9605], ["Hf", 0.8991, 0.1678, 0.8626], ["O", 0.0788, 0.9813, 0.8119], ["Hf", 0.0035, 0.4215, 0.7269], ["O", 0.0164, 0.8526, 0.6984], ["Si", 0.3269, 0.1394, 0.9255], ["O", 0.1632, 0.8744, 0.6523], ["O", 0.0047, 0.0677, 0.8587], ["O", 0.6763, 0.9968, 0.7112], ["Si", 0.6071, 0.0225, 0.8785], ["O", 0.7356, 0.6196, 0.7884], ["O", 0.4473, 0.8091, 0.7406], ["O", 0.6724, 0.3242, 0.775], ["Si", 0.0044, 0.744, 0.8799], ["O", 0.7343, 0.1478, 0.8979], ["N", 0.5504, 0.7199, 0.6961], ["Si", 0.4795, 0.7775, 0.6691], ["O", 0.1778, 0.0827, 0.7581], ["O", 0.0752, 0.6535, 0.8968], ["Hf", 0.2317, 0.4483, 0.6853], ["O", 0.3536, 0.6419, 0.6518], ["O", 0.681, 0.8616, 0.9595], ["Hf", 0.6922, 0.1367, 0.6816], ["O", 0.32, 0.4848, 0.9137], ["N", 0.9471, 0.7822, 0.9098], ["O", 0.3562, 0.1735, 0.6521], ["N", 0.4651, 0.4698, 0.96], ["O", 0.1596, 0.7833, 0.958], ["N", 0.9601, 0.4191, 0.863], ["Hf", 0.7169, 0.4561, 0.8063], ["O", 0.4174, 0.092, 0.752], ["O", 0.3831, 0.5136, 0.8026], ["O", 0.9746, 0.3221, 0.7641]]}, "definitions": "The barrier for holes is the channel's valence edge less the insulator's, and that for electrons is the insulator's conduction edge less the channel's. By our own rule, the glass's valence edge passes over one filled level for every 20 anions, which in oxides usually puts it 0.2 to 0.7 eV under the highest, and with nitrogen can put it further. Its conduction edge passes over up to as many empty levels that are spread over fewer than ten atoms.", "run_times": ["r²SCAN and HSE06 on the channel's crystal (4 atoms): 11 s on 16 vCPUs (Intel Xeon).", "melt, quench and vibrations of the glass with PET-MAD, 6 runs (110 atoms): 925 to 1,493 s each on 4 vCPUs (Intel Xeon).", "r²SCAN relaxation of the glass in the DFT code, 6 runs (110 atoms): 160 to 501 s each on 16 vCPUs (AMD EPYC).", "levels of the glass in the DFT code, once with HSE06 and twice with dielectric-dependent PBE0, 6 runs (110 atoms): 530 to 707 s each on 16 vCPUs (AMD EPYC, Intel Xeon).", "melt and quench of the insulator on the channel with PET-MAD, 10 runs (287 atoms): 1,069 to 3,709 s each on 16 vCPUs (AMD EPYC, Intel Xeon).", "r²SCAN relaxation of the stack in the DFT code, 10 runs (377 atoms): 346 to 1,302 s each on 16 vCPUs (AMD EPYC, Intel Xeon)."]}